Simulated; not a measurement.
{"material": "amorphous B₅₄C₄₆ at 1.868 g/cm³", "nominal_atomic_percent": {"B": 54.0, "C": 46.0}, "how_its_cells_were_made": "Learned potentials (NEPs) cooled 6 melts of about 100 atoms (starting temperature 2900 to 3400 K) at 6.3 to 7.5 K/ps, at the stated density. Of several coolings of each, the amorphous one of lowest energy was annealed by the learned potential PET-MAD. The amorphous ones were 6 from NEP89. VASP, in r²SCAN+rVV10 without spin, then relaxed each glass's atoms at 0 K. Springs hindered gas molecules from forming while it was hot. The density is an input. So fast a quench leaves far more dangling bonds than a real film has, and the composition may really crystallise or unmix.", "cell": "Number 2 of 6. One cell's values scatter about the glass's.", "atoms_in_the_cell": {"B": 54, "C": 46}, "structure": {"method": "A learned potential's quench, last relaxed in r²SCAN+rVV10 by our DFT code.", "cubic_cell_side_angstrom": 10.033, "positions_angstrom": {"B": [[0.49, 2.63, 6.13], [5.65, 3.93, 4.97], [3.42, 2.46, 0.25], [3.37, 5.34, 6.87], [8.57, 4.87, 9.77], [5.27, 4.4, 8.17], [4.38, 9.77, 4.73], [5.66, 5.86, 8.94], [0.76, 4.01, 4.08], [4.47, 1.56, 8.39], [8.97, 2.69, 0.65], [7.02, 8.54, 4.12], [5.76, 6.12, 3.54], [5.92, 1.36, 4.56], [1.24, 7.95, 2.28], [3.67, 9.81, 7.68], [1.39, 2.21, 0.94], [6.23, 3.87, 2.32], [2.0, 9.74, 5.48], [5.38, 3.7, 9.7], [3.24, 8.09, 6.65], [7.45, 5.78, 4.09], [5.21, 7.2, 5.36], [9.18, 6.11, 4.73], [5.74, 1.58, 0.84], [5.16, 4.66, 6.43], [9.19, 4.96, 2.36], [3.62, 7.4, 2.79], [9.09, 7.49, 2.76], [9.2, 7.52, 0.37], [3.84, 5.57, 8.65], [9.44, 1.43, 8.33], [3.79, 3.91, 7.45], [8.54, 0.4, 3.04], [0.45, 3.53, 1.52], [6.94, 1.16, 3.18], [4.55, 5.78, 1.17], [7.1, 9.53, 2.65], [9.32, 7.76, 7.1], [0.48, 1.17, 4.15], [2.47, 1.89, 4.2], [6.02, 9.85, 4.01], [3.81, 1.9, 5.83], [7.28, 6.92, 0.07], [8.53, 4.41, 7.2], [7.79, 6.59, 5.63], [9.45, 8.81, 4.77], [1.09, 5.8, 1.69], [4.76, 2.31, 3.25], [1.58, 3.86, 0.17], [6.22, 9.82, 8.91], [2.77, 8.5, 4.53], [6.22, 5.68, 7.41], [0.93, 10.02, 6.97]], "C": [[9.94, 4.79, 5.13], [9.74, 9.2, 7.57], [8.46, 3.84, 8.61], [6.17, 5.94, 0.35], [6.06, 2.25, 2.28], [2.08, 2.61, 9.41], [8.45, 8.84, 3.43], [1.17, 2.58, 4.7], [0.21, 7.31, 1.52], [9.19, 7.53, 5.61], [5.03, 2.48, 4.92], [9.98, 1.93, 1.57], [7.7, 9.36, 8.96], [5.79, 4.6, 0.92], [4.96, 6.29, 6.54], [2.4, 8.09, 3.11], [7.83, 8.44, 0.24], [8.74, 6.39, 9.38], [2.78, 2.26, 1.63], [0.47, 9.93, 5.02], [6.56, 7.15, 4.6], [9.58, 3.93, 6.17], [8.59, 6.66, 7.96], [8.82, 2.61, 9.09], [8.81, 4.17, 1.1], [2.4, 9.33, 7.12], [7.09, 9.35, 1.14], [4.14, 8.28, 5.26], [3.68, 6.72, 7.3], [3.17, 0.69, 5.03], [7.75, 5.86, 7.05], [2.04, 5.33, 0.55], [0.78, 1.61, 7.44], [0.68, 4.56, 2.64], [4.85, 2.24, 9.77], [4.71, 6.52, 2.51], [8.58, 6.14, 3.12], [4.99, 0.13, 8.09], [9.78, 1.18, 2.75], [3.26, 2.19, 2.91], [6.37, 0.24, 0.36], [6.34, 4.62, 3.74], [3.33, 5.62, 0.12], [2.02, 2.18, 8.03], [3.38, 2.35, 7.35], [8.91, 9.97, 8.35]]}}, "density": {"method": "It's an input.", "g_per_cm3": 1.87}, "pressure": {"method": "The static pressure at that density, in r²SCAN+rVV10 by our DFT code.", "known_error": "It was within 1.5 GPa of VASP's in 19 films. It depends on the quench, and isn't a prediction of a deposited film's stress.", "gpa": -3.0}, "thermal_conductivity": {"method": "Calculated by the harmonic theory of Allen and Feldman, in r²SCAN+rVV10 without spin, by our plane-wave PAW DFT code. That relaxed the cell's atoms again at its volume, to 0.003 eV/Å, and found its force constants by perturbation theory, at 500 eV and the k-point (¼, ¼, ¼). They were interpolated to 4×4×4 wavevectors. The long-ranged forces of the Born charges are left out in this cell, where the filled and empty levels at that k-point, which may be a defect's, lie within 0.5 eV, and the levels there are smeared by 0.05 eV. A mode's diffusivity sums its couplings to the others by the heat flux, and we gave that sum's delta function a Gaussian's standard deviation of 2.2 meV, which is four spacings of the lower half of the modes. The modes have Bose–Einstein statistics, and the structure is frozen at every temperature. Anharmonicity, the long free paths of sound waves, any electrons' heat and a film's interfaces are left out.", "known_error": "It failed its check, and can read far too low. For 17 films of silicon nitride, silicon and carbon at room temperature, it gave a median 0.7 of the measured value, and 0.4 to 1.0 for eight in ten. It told them apart no better than one constant does. Hydrogenated silicon came out at a third of the measured value, and a bulk diamond-like carbon at under a tenth. Three carbon films read 0.8 to 1.5 at room temperature, and 0.4 to 0.9 at 100 K.", "cautions": ["Some of these results are doubtful; see the notes after them."], "at_300_k_w_per_m_k": 1.36, "along_x_y_and_z_at_300_k_w_per_m_k": [1.2, 1.38, 1.5], "by_temperature_w_per_m_k": {"100 K": 0.4, "150 K": 0.689, "200 K": 0.955, "250 K": 1.18, "300 K": 1.36, "400 K": 1.62, "500 K": 1.78, "600 K": 1.88}, "notes_on_the_results": {"cautions": ["In this cell, halving or doubling the Gaussian changes the value at 100 K by 15%."]}}, "notes_on_the_results": {"remarks": ["The cells that count have small voids, as 2% of their volume lies over 2.5 Å from any atom."]}, "run_times": ["r²SCAN+rVV10 relaxation, perturbation theory and Allen–Feldman sums in our DFT code (100 atoms): 388 s on 16 vCPUs (AMD EPYC)."]}